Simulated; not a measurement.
{"formula": "Rb4SiS4", "space_group": "P4_2/nmc", "property": "orbital make-up of the electronic states", "method": {"name": "r²SCAN+rVV10, with Löwdin's projections of the states", "program": "our DFT code", "known_error": "In our tests on 61 crystals, our DFT code and VASP agreed within 0.05 eV on a centre and 1 point on a share nine times in ten, but another choice of orbitals often changes a share by 10 to 60% of itself, and typically moves a centre by 0.1 eV, or by 0.3 for an early metal's d and 0.7 for a metal's p."}, "notes": ["Our DFT code projects the states on free atoms' orbitals, made orthogonal by Löwdin's method, and our own script averages over energy, so counts and shares are approximate.", "A shell's centre is the mean energy of the middle 80% of its filled states, over all its element's atoms, and its marks are the means around their 10% and 90% points. Its count includes its share of the bonds, so a formally empty shell has one too.", "Energies are from the valence-band top, and states are counted down to −17 eV. A shell may have gaps between its marks, so its centre is a mean and needn't be a level. Weight in a distant band can pull a mark far out, and the centre too.", "The shares of the highest filled and the lowest empty state are means over any states that are degenerate with them. Those within 0.3 eV can differ, since a flatter band nearby can outweigh that state.", "These states are calculated without spin–orbit coupling, which would split Rb 4p.", "The remaining notes are on the crystal's structure and ground state.", "The gap in r²SCAN+rVV10 is typically 20 to 30% too narrow, by our tests."], "caution": "Some of these results are doubtful; see the notes after them.", "structure": {"origin_choice": 2, "cell": {"a": 9.015, "c": 6.859}, "sites": [["Rb", "8g", 0.25, 0.0285, 0.5992], ["Si", "2a", 0.75, 0.25, 0.75], ["S", "8g", 0.25, 0.552, 0.0767]], "relaxed_in": "r²SCAN+rVV10", "starting_structure": "a calculated one from the Alexandria database"}, "values": {"filled_shells": {"Rb 4p": {"electrons_per_atom": 6.0, "centre_eV": -10.34, "lower_mark_eV": -10.7, "upper_mark_eV": -10.1}, "Si 3p": {"electrons_per_atom": 2.3, "centre_eV": null, "lower_mark_eV": null, "upper_mark_eV": -3.0}, "S 3p": {"electrons_per_atom": 5.1, "centre_eV": -1.28, "lower_mark_eV": -3.8, "upper_mark_eV": -0.1}}, "shares_within_0.3_eV_of_the_valence_band_top_percent": {"S 3p": 97, "the rest": 3}, "shares_within_0.3_eV_of_the_conduction_band_bottom_percent": {"S 3p": 8, "Si 3p": 2, "the rest": 90}, "shares_of_the_highest_filled_state_percent": {"S 3p": 97, "the rest": 3}, "shares_of_the_lowest_empty_state_percent": {"S 3p": 3, "the rest": 97}}, "ground_state": {"method": "r²SCAN+rVV10", "program": "our DFT code", "energy_above_hull_meV_per_atom": 20, "magnetic_order": "none"}, "notes_on_the_results": {"notes": ["Part of Si 3p lies far down, among the s bands, which pull its lower mark down to −11.7 eV, and can pull its centre too, which comes out at −6.13 eV, so neither is given as a value.", "The highest energy at which Rb 4p holds most of the states is −10.02 eV, and the next band begins 4.20 eV above that.", "The rest of the states lies in shells that aren't named, such as most elements' outer s, or in no orbital, as between the atoms. At the conduction-band bottom it is so large that the named shells are a poor description. Most metals' empty p shells aren't projected on, so their neighbours' counts and shares take in part of that weight.", "The remaining notes are on the crystal's structure and ground state.", "The crystal lies 20 meV per atom above another structure of this formula, one built by analogy with a form of Rb₄SnS₄, in space group P-43n."]}, "run_times": {"this_property": ["Our DFT code, r²SCAN+rVV10 single point with density of states (18 atoms, 36 k-points, 288-point k-mesh for the density of states): 39 s on 16 vCPUs (Intel Xeon)."]}}